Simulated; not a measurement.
{"formula": "MgV2O6", "space_group": "C2/m", "property": "dielectric response", "method": {"name": "r²SCAN perturbation theory, at 0 K", "program": "dft", "known_error": "In our tests against measurements, in r²SCAN, electronic permittivities under 5, in transition metals' compounds, were typically 10% off (4 crystals), and static ones under 20 were 4% off (85, mostly measured at room temperature)."}, "notes": ["The indices and the reflectance, at normal incidence, hold well below the gap and above the vibrations, and the polarisability is by Clausius and Mossotti's relation. A single permittivity is a mean over directions, and the single index and the reflectance follow from the mean electronic permittivity. The principal indices are listed lowest first, and the birefringence is their spread.", "Tensors have x along a and y in the plane of a and b, and a Born tensor is that of the atom at its site's listed position, with a row for each direction of the field. An element's sites are numbered in the structure's order.", "The listed frequencies are harmonic, at Γ and transverse, with each degenerate set given once. Stability away from Γ wasn't calculated.", "The remaining notes are on the crystal's structure and ground state.", "A real form can lie above another if it is made at high pressure or temperature. DFT can also misrank two forms, as r²SCAN puts rutile above anatase, and hcp Co above bcc.", "In our tests on thirteen oxides of pentavalent V, the gap in r²SCAN was from 13% narrower than the measured one to 30% wider, and more often wider."], "caution": "Some of these results are doubtful; see the notes after them.", "structure": {"cell": {"a": 9.327, "b": 3.439, "c": 6.785, "beta": 111.56}, "sites": [["Mg", "2a", 0, 0, 0], ["V", "4i", 0.1953, 0, 0.6597], ["O", "4i", 0.0418, 0, 0.7268], ["O", "4i", 0.3084, 0, 0.4363], ["O", "4i", 0.3489, 0, 0.8853]], "relaxed_in": "r²SCAN", "starting_structure": "a calculated one from the Open Quantum Materials Database"}, "values": {"static_permittivity": 14.2, "electronic_permittivity": 4.67, "ionic_permittivity": 9.48, "refractive_index": 2.16, "principal_refractive_indices": [1.974, 2.139, 2.355], "birefringence": 0.381, "reflectance_below_the_gap": 0.135, "electronic_polarisability_Å3_per_formula_unit": 13.3, "static_permittivity_tensor": [[14.2, 0, 2.13], [0, 19.4, 0], [2.13, 0, 8.85]], "electronic_permittivity_tensor": [[4.57, 0, 0.04], [0, 5.54, 0], [0.04, 0, 3.9]], "born_charges_e": [{"site": "Mg", "mean": 2.66, "tensor": [[2.96, 0, -0.69], [0, 2.12, 0], [0.59, 0, 2.91]]}, {"site": "V", "mean": 4.82, "tensor": [[4.64, 0, 0.55], [0, 6.55, 0], [0.06, 0, 3.28]]}, {"site": "O1", "mean": -1.75, "tensor": [[-3.17, 0, 0.4], [0, -0.95, 0], [0.31, 0, -1.13]]}, {"site": "O2", "mean": -2.63, "tensor": [[-1.23, 0, 0.4], [0, -5.48, 0], [0.54, 0, -1.18]]}, {"site": "O3", "mean": -1.77, "tensor": [[-1.72, 0, -1.0], [0, -1.18, 0], [-1.21, 0, -2.43]]}], "infrared_active_frequencies_cm-1": [180, 212, 228, 295, 304, 335, 379, 419, 536, 549, 837, 907], "permittivity_that_each_adds": [0.2, 2.11, 1.06, 1.06, 0.33, 0.61, 0.07, 0.42, 2.75, 0.11, 0.49, 0.26], "other_optical_frequencies_cm-1": [158, 182, 203, 278, 283, 325, 335, 447, 530, 733, 862, 962], "highest_polar_longitudinal_frequency_cm-1": 1014}, "measured": ["The measured highest Raman-active phonon that isn't an LO mode is 925 cm⁻¹, by Raman spectroscopy, on a powder (Vasić et al., Nanomaterials, 2022).", "A measured frequency includes anharmonicity, which a harmonic one leaves out, and a mode that the measurement doesn't see can lie higher.", "Measured: highest zone-centre phonon 922 cm⁻¹ (monoclinic brannerite-type, powder, 300 K, Raman).", "Measured: highest zone-centre phonon 925 cm⁻¹ (powder, Raman)."], "ground_state": {"method": "r²SCAN", "program": "dft", "energy_above_hull_meV_per_atom": 13, "magnetic_order": "none"}, "notes_on_the_results": {"notes": ["The k-mesh may be coarse for the vibrations. It wasn't refined further, since a small error in their forces would change the static permittivity by under 4%.", "Of the 9.48 that the ions add to the mean permittivity, 2.75 comes from the vibration at 536 cm⁻¹ (kinetic energy 84% O and 16% V), 2.11 from that at 212 cm⁻¹ (70% O and 26% Mg) and 1.06 from that at 228 cm⁻¹ (67% Mg and 30% O). The lowest vibration that adds 0.1 or more is at 180 cm⁻¹ (79% Mg and 13% V), and adds 0.20. The polar vibrations' mean frequency, weighted by what each adds and taken over inverse squares, is 296 cm⁻¹.", "The lowest optical vibration's kinetic energy is 55% V and 45% O, and the highest one's 83% O and 17% V.", "The structure's symmetry forbids piezoelectricity.", "The remaining notes are on the crystal's structure and ground state.", "The crystal's relaxation began in space group P-1 with 9 atoms in the primitive cell, and ended within 0.03 Å of the higher symmetry of space group C2/m.", "The crystal lies 13 meV per atom above another structure of this formula, one built by analogy with a form of NiV₂O₆, in space group C2/c."]}, "run_times": {"this_property": ["r²SCAN DFPT Γ-point phonons, permittivity and Born charges with their ground state (9 atoms, 108 k-points, further k-points of its own for the field's response): 21 s on 16 vCPUs (Intel Xeon)."]}}